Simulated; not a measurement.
{"series": "Al(CH3CH(CH2)CH3)Br* (CH3CH(CH2)CH3 is isobutyl, C4H9), on the clean faces of conductors", "what_changes": "the face", "about": "These values are gathered from the members' own records, and the series may have further members that aren't given here. A pair of members is compared in the methods that have both. The methods disagree on it if two put it in opposite orders, each by more than any stated margin, and it's otherwise too close to tell if one is within that margin. Signs are counted likewise. A percentage is null where the mean size is within the margin. Agreement between methods doesn't show that they're right.", "quantities": [{"quantity": "the energy of Al(solid) + HBr(g) + 4 CH4(g) → Al(CH3CH(CH2)CH3)Br* + 4 H2(g), in eV", "methods_and_checks": ["Plane-wave PAW DFT. rev-vdW-DF2 made the structures and vibrations, from starts that learned potentials proposed, and r²SCAN+rVV10, optB88-vdW and RPBE are single points on those structures. optB88-vdW is close kin to rev-vdW-DF2, so their agreement shows little, and RPBE has no dispersion, so it binds large fragments too weakly. A star marks what is adsorbed. Each fragment is alone in its cell on a clean face, where a film that grows is crowded and rough. Energies are electronic, with no zero-point energy unless they say so. Against 9 binding energies of H, O and small molecules on Ru, Rh and Ir, derived from measurements, the mean absolute error was 0.33 eV (29% of the mean size) in rev-vdW-DF2, 0.49 (43%) in r²SCAN+rVV10, 0.33 (29%) in optB88-vdW and 0.29 (25%) in RPBE. In rev-vdW-DF2, all of them were too strong. RPBE's error is mostly that of NH₃ and two alkanes, which it binds too weakly or not at all. In rev-vdW-DF2, 7 differences between them of over 0.2 eV (0.61 on average) were 25% off, and 100% had the right sign. So rev-vdW-DF2 missed our pass mark (0.2 eV and 25%, with differences under 50% off and 85% right in sign). Trends between faces are barely tested. No measured case had a halogen, a precursor or a large ligand, or was on Mo or a compound. In all 26 whole reactions that were checked against tabulated enthalpies (of metal halides, carbonyls and RuO₄), all four methods put the way from the gaseous precursor to the film too far uphill, by a mean 1.6 to 1.9 eV a molecule (47% to 57% of the mean size). Their spread doesn't show this error, and how it's shared among the steps is unknown."], "members": [{"member": "Al₃Sc(111)", "rev-vdW-DF2": -0.03, "r²SCAN+rVV10": 0.18, "optB88-vdW": -0.26, "RPBE": 1.51}, {"member": "Al₃Ta(110)", "rev-vdW-DF2": 0.26, "r²SCAN+rVV10": 0.49, "optB88-vdW": 0.09, "RPBE": 1.68}, {"member": "Al₃Ti(110)", "rev-vdW-DF2": 0.04, "r²SCAN+rVV10": 0.27, "optB88-vdW": -0.13, "RPBE": 1.44}, {"member": "D0₂₃-ZrAl₃(110)", "rev-vdW-DF2": 0.04, "r²SCAN+rVV10": 0.3, "optB88-vdW": -0.13, "RPBE": 1.44}, {"member": "γ-TiAl(110)", "rev-vdW-DF2": -0.01, "r²SCAN+rVV10": 0.18, "optB88-vdW": -0.2, "RPBE": 1.38}], "agreement": {"margin": 0.05, "all methods but RPBE": {"on_each_member's_sign": {"agree": 1, "disagree": 4}, "on_each_pair's_order": {"agree": 6, "disagree": 0, "too_close_to_tell": 4}}, "all methods": {"on_each_member's_sign": {"agree": 1, "disagree": 4}, "on_each_pair's_order": {"agree": 4, "disagree": 3, "too_close_to_tell": 3}}, "r²SCAN+rVV10 against rev-vdW-DF2": {"on_each_member's_sign": {"agree": 1, "disagree": 0, "too_close_to_tell": 4}, "on_each_pair's_order": {"agree": 6, "disagree": 0, "too_close_to_tell": 4}, "mean_difference": 0.224, "mean_absolute_difference_as_percent_of_the_mean_size": 294.7, "mean_absolute_difference_in_changes_between_members_as_percent_of_their_mean_size": 25.4}, "optB88-vdW against rev-vdW-DF2": {"on_each_member's_sign": {"agree": 1, "disagree": 0, "too_close_to_tell": 4}, "on_each_pair's_order": {"agree": 6, "disagree": 0, "too_close_to_tell": 4}, "mean_difference": -0.186, "mean_absolute_difference_as_percent_of_the_mean_size": 244.7, "mean_absolute_difference_in_changes_between_members_as_percent_of_their_mean_size": 22.2}, "RPBE against rev-vdW-DF2": {"on_each_member's_sign": {"agree": 1, "disagree": 0, "too_close_to_tell": 4}, "on_each_pair's_order": {"agree": 4, "disagree": 2, "too_close_to_tell": 4}, "mean_difference": 1.43, "mean_absolute_difference_as_percent_of_the_mean_size": 1881.6, "mean_absolute_difference_in_changes_between_members_as_percent_of_their_mean_size": 50.8}}}]}